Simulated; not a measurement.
{"formula": "Mg2In3Ga2", "space_group": "P-1", "property": "Bader charges", "method": {"name": "r²SCAN, with Bader's analysis of the density", "program": "our DFT code", "known_error": "In our tests on over 100 crystals, our DFT code's and VASP's mean charges of an element differed by 0.01 e in the median, and by about 0.3 e at most, in perchlorates, where our DFT code's match a calculation with all the electrons."}, "notes": ["Sites are numbered by element in the order of the structure's list, and are given only where an element's atoms differ by 0.05 e or more.", "A Bader charge is not an oxidation state: in a salt it's usually smaller, and in an alloy it also counts how the atoms share the space.", "Our own script averages the atoms' charges, and gives any maximum of the density on a bond between two like atoms of a non-metal or metalloid to those atoms.", "Electrons between the atoms, as in an electride, count as an atom's unless the density has a maximum there."], "caution": "The crystal's structure or ground state is in some doubt; see the notes after the results.", "structure": {"cell": {"a": 5.279, "b": 5.804, "c": 5.525, "alpha": 104.04, "beta": 101, "gamma": 75.87}, "sites": [["Mg", "2i", 0.5136, 0.8002, 0.7196], ["In", "1a", 0, 0, 0], ["In", "2i", 0.0245, 0.2776, 0.6007], ["Ga", "2i", 0.4464, 0.6779, 0.1807]], "relaxed_in": "r²SCAN", "starting_structure": "a calculated one from the Alexandria database"}, "values": {"mean_charges_e": {"Mg": 1.5, "In": -0.38, "Ga": -0.93}, "charges_of_unlike_sites_e": {"In1": -0.59, "In2": -0.28}, "mean_basin_volumes_Å3": {"Mg": 7.7, "In": 29.2, "Ga": 27.4}}, "ground_state": {"method": "r²SCAN", "program": "our DFT code", "energy_above_hull_meV_per_atom": 69, "magnetic_order": "none"}, "notes_on_the_results": {"notes": ["The remaining notes are on the crystal's structure and ground state.", "The crystal's relaxation moved far from the starting structure."]}, "run_times": {"this_property": ["Our DFT code, r²SCAN single point with Bader charges (7 atoms, 576 k-points): 18 s on 16 vCPUs (AMD EPYC)."]}}